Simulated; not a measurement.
{"formula": "Sr3NiRhO6", "space_group": "R-3c", "property": "vacancy", "of": {"defect": "Sr vacancy", "charge": 0}, "method": {"name": "r²SCAN+U (U = 2.4 eV on Ni) supercell, relaxed in a fixed cell", "program": "dft", "known_error": ""}, "notes": ["It is in a ferrimagnetic supercell of 66 atoms that repeats every 9.6 Å.", "No start put an electron or a hole on a chosen atom, so a lower state in which one is trapped may have been missed.", "In the compound the chemical potential of Sr is at most its element's, and wherever it is lower, the vacancy costs less by as much.", "This functional tends to spread electrons and holes that may really be localised, with a distortion and a deep level, and no starting structure was made to localise a single one.", "Only the neutral defect was calculated, though in a crystal with a gap a charged one may cost less.", "The remaining notes are on the crystal's structure and ground state.", "r²SCAN+U can choose the wrong magnetic order, or give one to a crystal that really has none."], "caution": "The crystal's structure or ground state is in some doubt; see the notes after the results.", "structure": {"cell": {"a": 9.592, "c": 11.057}, "sites": [["Sr", "18e", 0.3657, 0, 0.25], ["Ni", "6a", 0, 0, 0.25], ["Rh", "6b", 0, 0, 0], ["O", "36f", 0.0259, 0.174, 0.3863]], "relaxed_in": "r²SCAN+U (U = 2.4 eV on Ni)", "starting_structure": "a calculated one from the Materials Project"}, "values": {"formation_energy_with_its_atom_put_in_its_element_eV": 6.87, "the_same_with_no_atom_moved_eV": 7.77, "element_as": "fcc Sr (space group Fm-3m, ferromagnetic in r²SCAN, unlike the real metal; the moments lower that metal by about 8 meV per Sr atom)", "change_of_net_moment_muB": -2.0}, "ground_state": {"method": "r²SCAN+U", "program": "dft", "energy_above_hull_meV_per_atom": 3, "magnetic_order": "ferrimagnetic", "kind_of_order_is_decided_in_this_method": false}, "notes_on_the_results": {"notes": ["A magnetic order or a slight distortion makes its Sr atoms unlike, and this is the cheapest that was calculated.", "Relaxing moves the nearest atoms: 8 O by 0.12 Å outwards on average.", "The crystal's gap in r²SCAN+U is 0.07 eV, and the vacancy leaves 0.1 electrons in the conduction band or near it, and 2.1 holes in the valence band or near it. Electrons or holes crowd the band of so small a cell, and an estimate of that, 0.06 eV, has been taken off the energy.", "The vacancy is set against the supercell relaxed without it, which lies 0.03 eV above the undistorted crystal. A learned potential (PET-OMat) gave DFT its first guesses, and found no other low minimum by pushing the atoms around this vacancy. Eight further starting structures for DFT had a new bond between two of the vacancy's anions. Those gave no clearly lower form. Also relaxed: another Sr from its first guess, 0.05 eV higher (its largest move is O's 0.15 Å); Sr from a starting structure with bonded anions, 2.17 eV higher (its largest move is O's 1.33 Å, its shortest new contact is O–O at 1.45 Å and its highest filled level lies about 0.0 eV above the valence band); another Sr from a starting structure with bonded anions, 2.19 eV higher (its largest move is O's 1.33 Å, its shortest new contact is O–O at 1.45 Å and its highest filled level lies about 0.0 eV above the valence band); another Sr from a starting structure with bonded anions, 2.26 eV higher; another Sr from a starting structure with bonded anions, 2.37 eV higher; Sr from a starting structure with bonded anions, 2.51 eV higher; another Sr from a starting structure with bonded anions, 2.60 eV higher; Sr from a starting structure with bonded anions, 2.92 eV higher.", "The remaining notes are on the crystal's structure and ground state.", "The magnetic order is undecided, since the lowest states are too close to rank with confidence.", "In its magnetic order, a distortion strains the crystal by up to 0.8% and shifts atoms by up to 0.04 Å, which is averaged out in the structure that is given.", "The crystal has moments on Rh, which has no U, and in our tests on such compounds so narrow a gap in r²SCAN+U was typically a seventh of HSE06's.", "The ground state leaves out spin–orbit coupling, which is strong on Rh, and can change or remove the moments, and with them the order and any gap."]}, "run_times": {"this_property": ["The learned potential PET-OMat, relaxations of a supercell with a vacancy (65 atoms, 2 defect positions): 87 s on 16 vCPUs (Intel Xeon).", "r²SCAN+U relaxation in a fixed cell, 11 runs (18 k-points, spin-polarised): from 2.1 min (65 atoms, 6 steps) to 7.6 min (65 atoms, 19 steps) on 16 vCPUs, summing to 53 min.", "r²SCAN+U single point, 6 runs (spin-polarised): from 15 s (22 atoms, 54 k-points) to 16 min (65 atoms, 180 k-points) on 16 vCPUs (AMD EPYC), summing to 27 min.", "r²SCAN+U single point (66 atoms, 180 k-points, spin-polarised): 7.6 min on 32 vCPUs (AMD EPYC).", "Together these used 26 vCPU-hours.", "Its runs, timed or not, include those on the perfect crystal, but not any shared ones behind its element's energy."]}}